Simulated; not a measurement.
{"formula": "CaAu11Ge", "space_group": "C2/m", "property": "optical response and colour of a metal", "method": {"name": "r²SCAN", "program": "dft", "known_error": "In our tests on 21 metals, its reflectance near 633 nm missed the measured one by 4 percentage points in the median, but by 19 to 28 in copper, TiN and AuAl₂, and in an earlier test by 38 in VN."}, "notes": ["The spectrum is that of independent particles, without local fields or spin–orbit coupling. The free electrons' damping isn't calculated, but taken as 0.1 eV. The transitions between bands are smeared by 0.1 eV, and their lifetimes, which would smooth peaks and dips, are left out.", "A reflectance is a flat surface's at normal incidence, and the colour is that of its mirror reflection in daylight. They and ε are means over polarisations. The film is free-standing and has that mean ε, and the sunlight is AM1.5G. The sphere is far smaller than the wavelength, and a value for a range is a mean over photon energy.", "r²SCAN puts the filled d bands of Au too high, so any transitions from them begin too low, in a true metal by some tenths of an eV.", "The lowest plasmon is taken as the first energy at which ε₁ rises through zero with an ε₂ under 2, or under 5 if that zero is sharp."], "values": {"unscreened_plasma_energy_of_free_electrons_eV": 5.03, "least_unscreened_plasma_energy_over_polarisations_eV": 4.7, "polarisation_of_plasmon_and_onset": "in the direction in which the crystal conducts best", "lowest_plasmon_eV": null, "interband_onset_eV": null, "reflectance_percent": {"450 nm": 51, "550 nm": 64, "633 nm": 68, "650 nm": 69}, "permittivity_at_633_nm": {"ε1": -11, "ε2": 13}, "interband_ε2": {"0.5 eV": 107, "0.75 eV": 63, "1 eV": 41, "1.25 eV": 32, "1.5 eV": 20, "2 eV": 13, "3 eV": 8.9, "5 eV": 5.2}, "plasmonic_quality_−ε1/ε2_at_633_nm": 0.83, "colour_CIELAB": {"L*": 84, "a*": 1, "b*": 11, "C*": 11}, "sunlight_absorbed_by_an_opaque_piece_percent": 30, "daylight_through_a_10_nm_film_percent": 34, "width_of_hyperbolic_range_eV": 0.0, "absorption_of_a_small_sphere_in_water_um2_per_um3": {"400 to 700 nm": 24, "700 to 1350 nm": 3.5}, "mean_interband_ε2_from_800_to_2500_nm": 47}, "structure": {"cell": {"a": 5.479, "b": 13.406, "c": 7.008, "beta": 106}, "sites": [["Ca", "2a", 0, 0, 0], ["Au", "2c", 0, 0, 0.5], ["Au", "4e", 0.25, 0.25, 0], ["Au", "8j", 0.0698, 0.3948, 0.217], ["Au", "8j", 0.1291, 0.1795, 0.348], ["Ge", "2d", 0, 0.5, 0.5]], "relaxed_in": "r²SCAN", "starting_structure": "a calculated one from the Alexandria database"}, "ground_state": {"method": "r²SCAN", "program": "dft", "energy_above_hull_meV_per_atom": 53, "magnetic_order": "none"}, "notes_on_the_results": {"notes": ["The free electrons' plasma energy is 5.03 eV (5.5 at 24° from c, 4.9 along b and 4.7 at 40° from a). The plasmon is given for light polarised in the direction in which the crystal conducts best. That polarisation's ε₁ first rises through zero at 6.03 eV, but with an ε₂ of 3.8 that is too damped to count as a plasmon. With such a loss a zero counts only if its width is under a fifth of its energy, and this one's width is 4.20 eV. That polarisation has no plasmon up to 22 eV.", "For light polarised in the direction in which the crystal conducts best, the ε₂ of the transitions between bands is already over 1 at 0.3 eV, the lowest energy that is looked at, so no onset is given.", "At 633 nm, by axis, ε is −14 + 11i at 4° from a, −10 + 13i nearly perpendicular to the ab plane and −8.7 + 15i along b. Depending on the polarisation, the reflectance runs from 63 to 74%, a contrast of 11 points.", "The absorption of a small sphere of it in water has no strong, clear peak between 0.5 and 5 eV, but rises to 83 μm² per μm³ by 5 eV. The sphere's plasmon needs ε₁ near −3.5 and a small ε₂.", "From 6.03 eV to 6.32 eV, ε₁ is negative for one polarisation and positive for another. But to count as hyperbolic it has to be larger in size than ε₂ in both, and no such range is 0.05 eV wide. Within that stretch it comes nearest at 6.11 eV, where ε is −0.18 + 3.6i nearly perpendicular to the bc plane and 0.20 + 3.8i at 10° from c."]}, "run_times": {"this_property": ["r²SCAN single point with independent-particle optics (13 atoms, 240 k-points, 195 bands, k·p interpolation between the k-points): 2.0 min on 16 vCPUs (Intel Xeon)."]}}